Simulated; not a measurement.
{"film": "amorphous In–Zn oxide (In:Zn = 5:1)", "defect": "one added H", "method": "Plane-wave PAW DFT in VASP 6.6.1, with the potentials In_d, Ga_d_GW, Zn, O and H, at 450 eV, in a periodic amorphous cell of about 72 metal atoms, made self-consistent at the one k-point (¼, ¼, ¼). Each run begins with a rough one in PBEsol, which in a charged cell gives a BRMIX warning, as it starts from neutral atoms. Every run is a single point at a structure that r²SCAN relaxed in our DFT code, in a cell that a learned potential had quenched. A defect's structure is a minimum from a search about one site. It needn't be the lowest there, nor its charge the stable one. The cell has one defect for about 100 O, and a uniform background cancels any charge. Its O are matched to the perfect film's by the least movement, which also names any vacant site, and a distance from the defect is from the nearest of that site and its H. r²SCAN and LAK are meta-GGAs, and HSE06 is a screened hybrid. A quadrupole coupling, as NMR sees it, is C_Q = eQV_zz/h, where V_zz is the largest principal value in size of the electric field gradient at the nucleus, with the atoms at rest and no spin. η is that tensor's asymmetry, from 0 to 1, and near 1 the sign of C_Q means little. Q is 2.85783 for ²H, −25.58 for ¹⁷O, 772 for ¹¹⁵In, 107 for ⁷¹Ga and 122 for ⁶⁷Zn, in mb (Pyykkö, Mol. Phys. 116, 1328, 2018), the last good to 8%. The cores are frozen, so their polarisation is left out. The atoms described are any H, any hydroxyl's O, the nearest metal to any H on metal and, where electrons are trapped, the nearby metal or pair of metals whose spheres gain most s electrons in r²SCAN. Beside an H, those must also match the metals that hold the electrons in our DFT code. If that leaves no O or no metal, the most changed one is added, which is that within 4 Å whose 1s level the defect moves most, up or down. In, Ga and Zn count as bonded to O within 2.65, 2.35 and 2.5 Å, and to H within 2.45, 2.2 and 2.25, and H to O within 1.3.", "film's_making": "The film is modelled by 7 cubic, periodic and stoichiometric cells of 174 atoms, with no surface and no hydrogen of their own. A learned potential cooled each from a melt, at 30 K/ps from 1,900 to 700 K, at no pressure. Most compositions were cooled more slowly, but those like this one then tend to crystallise. 1 more of this film's cells was dropped for beginning to crystallise. r²SCAN relaxed the cells to zero pressure, though a cube keeps a shear stress of about 1 GPa, and aged them: it put a vacancy (neutral, and +2) or a proton at each O, or a hydride beside each metal atom, relaxed, undid that and relaxed again, and kept any form that was over 0.04 eV lower with no O–O or metal–metal bond. A wider search can still find lower ones. A sputtered or ALD film isn't made so, and its structure may differ.", "known_errors": "Against PySCF's r²SCAN with all electrons in 11 small molecules, the gradients at In, Ga and Zn were on average 10 to 12% too small with the usual potentials, and 2 to 4% with semicore ones, which free the next s and p shells. With either they were about 4% too small at O, and 3% too large at H. In four cells of amorphous InGaZnO₄, semicore potentials raised In's by 10%, Ga's by 9% and Zn's by 4%. No value here is corrected for that. In five defects' cells with the usual potentials, a cutoff of 600 eV or four k-points moved an element's in r²SCAN by under 1% on average. No larger cell was tried, and no second code has repeated a film.", "lab_check": "Against seven measured couplings of Zn, Ga and O in crystalline oxides and hydroxides, r²SCAN's median miss was 20%, which misses our bar of 15%, LAK's 20% and HSE06's 18%. r²SCAN's were 20 to 26% too small at three Ga, 43% at the one Zn, and up to 17% too large at three O. With semicore potentials, which we tried afterwards, its median miss was 18%. We found none at In or H, or in a film.", "series": "Quadrupole couplings: added H atoms in amorphous In–Zn oxide (In:Zn = 5:1)", "cell": {"name": "cell 6, site 100", "atoms_with_no_defect": "In60 Zn12 O102", "side_Å": 13.24, "film's_density_g/cm³": 6.63}, "charge": "+1", "hydrogen_is": "a hydroxyl", "atoms_within_4_Å_of_the_defect_or_described_below,_by_their_numbers_in_this_cell,_xyz_in_Å": "H 174: 0.00 0.00 0.00; O 100: -0.10 0.78 -0.64; O 157: -0.04 -1.37 0.87; Zn 69: -0.18 -0.08 -2.39; In 9: 2.05 -1.53 0.67; In 38: -2.47 1.03 -0.55; O 89: -2.15 0.67 1.60; In 8: 1.67 2.11 -0.72; O 138: 2.65 0.50 0.74; Zn 65: -0.84 2.18 1.55; In 13: -1.37 -2.61 -0.40; In 47: -1.09 -0.77 2.73; O 154: -0.21 -2.03 -2.26; O 123: -2.76 -1.05 -0.83; O 77: 2.50 -0.94 -1.56; O 86: 0.96 2.73 1.22; O 146: -1.95 0.87 -2.67; O 107: 0.25 0.88 3.46; In 35: 2.13 1.58 2.55; O 130: -2.28 2.95 0.27; Zn 60: 1.74 -2.62 -2.23; O 169: 0.25 3.67 -1.28", "nuclei": [{"nucleus": "²H of atom 174", "is": "a hydroxyl's H", "neighbours_(and_how_many_O_each_metal_has)": "nearest O at 1.009 and 1.62 Å; its O has Zn at 1.96 Å (4 O), In at 2.21 Å (6 O), In at 2.39 Å (6 O)", "C_Q_MHz": {"r²SCAN": 0.171, "LAK": 0.168, "HSE06": 0.172}, "η": {"r²SCAN": 0.02, "LAK": 0.02, "HSE06": 0.01}}, {"nucleus": "¹⁷O of atom 100", "is": "a hydroxyl's O", "neighbours_(and_how_many_O_each_metal_has)": "Zn at 1.96 Å (4 O), In at 2.21 Å (6 O), In at 2.39 Å (6 O); H at 1.009 Å", "from_the_defect_Å": 1.01, "in_the_perfect_film": "Zn at 1.90 Å (4 O), In at 2.09 Å (6 O), In at 2.22 Å (6 O)", "moved_from_there_Å": 0.07, "in_the_perfect_film_in_r²SCAN": {"C_Q_MHz": 4.56, "η": 0.64}, "C_Q_MHz": {"r²SCAN": -3.85, "LAK": -4.18, "HSE06": -3.86}, "η": {"r²SCAN": 0.23, "LAK": 0.22, "HSE06": 0.28}}, {"nucleus": "⁶⁷Zn of atom 69", "is": "the most changed metal within 4 Å", "neighbours": "O at 1.96, 1.96, 1.96 and 2.03 Å; nearest metal In at 3.07 Å", "from_the_defect_Å": 2.4, "in_the_perfect_film": "O at 1.90, 1.97, 2.00 and 2.11 Å; nearest metal In at 3.00 Å", "moved_from_there_Å": 0.15, "in_the_perfect_film_in_r²SCAN": {"C_Q_MHz": 22.7, "η": 0.71}, "C_Q_MHz": {"r²SCAN": 17.2, "LAK": 17.5, "HSE06": 17.5}, "η": {"r²SCAN": 0.21, "LAK": 0.21, "HSE06": 0.22}}], "other_atoms_within_4_Å": {"columns": "the atom (and its neighbours), its distance from the defect in Å, C_Q in MHz in the perfect film in r²SCAN, the same here in r²SCAN, LAK and HSE06, and η here in r²SCAN", "rows": ["O 157 (In3, was In4) 1.62 3.64 3.88 3.64 4.12 0.46", "In 9 (5 O) 2.65 -206 -147 -145 -157 0.48", "In 38 (6 O) 2.73 -191 -238 -238 -251 0.50", "O 89 (In3Zn) 2.76 3.54 3.08 2.93 3.24 0.10", "In 8 (6 O) 2.78 -241 -252 -251 -266 0.52", "O 138 (In4) 2.80 4.00 3.87 3.63 4.07 0.66", "Zn 65 (4 O) 2.80 -22.7 -21.6 -22.0 -22.5 0.65", "In 13 (6 O) 2.97 180 112 112 117 0.95", "In 47 (5 O, was 6 O) 3.04 243 250 247 259 0.50", "O 154 (InZn3) 3.05 -1.03 -0.76 -0.75 -0.80 0.88", "O 123 (In3) 3.06 3.77 2.90 2.60 3.19 0.93", "O 77 (In3Zn) 3.09 4.19 4.41 4.12 4.65 0.60", "O 86 (In3Zn) 3.14 2.12 2.36 2.24 2.43 0.15", "O 146 (In3Zn) 3.42 -1.20 -0.84 -0.88 -0.84 0.60", "O 107 (In3Zn) 3.58 0.97 0.87 0.90 0.94 0.53", "In 35 (5 O) 3.68 222 214 210 223 0.87", "O 130 (In2Zn2) 3.74 -2.88 -3.13 -2.88 -3.39 0.84", "Zn 60 (4 O) 3.86 23.7 24.4 24.9 24.7 0.86", "O 169 (In3, was In4) 3.89 3.36 3.41 3.18 3.61 0.61"]}, "run_times": ["r²SCAN ground state, with core levels and field gradients, in VASP, 2 runs (174 to 175 atoms): 371 to 717 s each on 16 vCPUs (AMD EPYC).", "LAK ground state, with core levels and field gradients, in VASP (175 atoms): 783 s on 16 vCPUs (AMD EPYC).", "HSE06 ground state, with core levels and field gradients, in VASP (175 atoms): 3,705 s on 16 vCPUs (AMD EPYC)."]}